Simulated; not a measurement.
{"formula": "Ba2GeSb4S10", "space_group": "P4_2/mbc", "property": "point defect", "of": {"defect": "As on Ge's site"}, "method": {"name": "HSE06 supercell at one k-point, with the atoms held where r²SCAN+rVV10 left them after a search in PBEsol, and corrected for its size", "program": "VASP 6.6.1, with our DFT code for the band gap and the permittivities, and pydefect 0.10.1 for the correction"}, "notes": ["Charges from +1 to −1 were calculated, in a supercell of 68 atoms whose images lie 11.4 Å apart. There, at one mean-value k-point, away from Γ, VASP relaxed eleven defect structures with PBEsol, and then, with r²SCAN+rVV10, the best at each charge that the defect held. A relaxation stops, often at its first step in the second functional, once it is predicted to gain under 4 meV more in the first or 8 meV in the second, and that gain is counted. One that runs out of steps may have up to 50 meV left. The size correction (after Kumagai and Oba) uses a static permittivity of 18 to 26 by axis.", "VASP then ran HSE06 on three of the defect's structures and on the perfect cell, with the atoms held. Those are the states that were stable in r²SCAN or might become so, and the hybrid hasn't tested any other charge. The valence-band top is the perfect cell's highest level, moved by r²SCAN's step from its k-point to the true top, and the gap of 1.9 eV is HSE06's by our DFT code. These values leave out spin–orbit coupling, which hardly changes the ground state's gap.", "Only the nearest neighbours are listed, so longer bonds may be left out.", "The remaining notes are on the crystal's structure and ground state.", "The gap in r²SCAN+rVV10 is typically 20 to 30% too narrow, by our tests."], "values": {"host_band_gap_eV": 1.85, "stable_charges": [1, -1], "transition_levels": [{"charges": "+1/-1", "above_valence_band_eV": 1.28, "below_conduction_band_eV": 0.58}]}, "structure": {"cell": {"a": 11.393, "c": 13.569}, "sites": [["Ba", "8g", 0.2334, 0.7334, 0.25], ["Ge", "4b", 0, 0, 0.25], ["Sb", "8h", 0.039, 0.845, 0], ["Sb", "8h", 0.1309, 0.4126, 0], ["S", "8h", 0.2306, 0.7437, 0], ["S", "16i", 0.0192, 0.1531, 0.3492], ["S", "16i", 0.021, 0.3185, 0.1335]], "relaxed_in": "r²SCAN+rVV10", "starting_structure": "a measured one from the Crystallography Open Database"}, "ground_state": {"method": "r²SCAN+rVV10", "program": "our DFT code", "energy_above_hull_meV_per_atom": 0, "magnetic_order": "none"}, "notes_on_the_results": {"notes": ["As the Fermi level rises through the gap, the defect's charge goes from +1 to −1. (+1/−1) lies 1.28 eV above the valence-band top and 0.58 eV below the conduction-band bottom. It takes more than one electron at once (negative U), and there the charge 0 lies 0.36 eV higher.", "Counting from the valence-band top, the study from r²SCAN+rVV10's energies, in the same gap, has (+1/−1) at 1.16 eV.", "At a charge of +1, it has 4 S at 2.18 Å, where Ge had 4 S at 2.21 Å. At a charge of −1, it has 4 S at 2.30 to 2.75 Å, where Ge had 4 S at 2.21 Å."], "on_the_method": {"known_error": "Twenty donors' levels were 0.13 eV from measured ones on average, but the eight deeper than 0.1 eV were 0.3 off and the worst 1.2."}}, "run_times": {"this_property": ["Our DFT code, r²SCAN single point, 2 runs (68 atoms): 13 s (8 k-points) and 27 s (36 k-points) on 16 vCPUs (AMD EPYC).", "Our DFT code, r²SCAN single point with band energies, 3 runs (68 atoms): from 19 s (8 k-points, bands at 3 k-points) to 44 s (8 k-points, bands at 21 k-points) on 16 vCPUs (AMD EPYC), summing to 94 s.", "Our DFT code, HSE06 single point (68 atoms, 2 k-points): 6.5 min on 32 vCPUs (AMD EPYC).", "Our DFT code, r²SCAN DFPT Γ-point phonons, permittivity and Born charges with their ground state (68 atoms, 3×3×3 k-mesh, further k-points of its own for the field's response): 12 min on 16 vCPUs (AMD EPYC).", "pydefect, finite-size charge corrections, 12 runs: 2 to 4 s each on 4 vCPUs (Intel Xeon), summing to 33 s.", "Its runs, timed or not, include those on the perfect crystal, and the semilocal search for the defect's structures."]}}